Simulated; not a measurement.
{"formula": "K3Ni2PaO6", "space_group": "C2/m", "property": "effective masses", "method": {"name": "r²SCAN+U without spin–orbit coupling or phonons, as the bare bands' conductivity masses, averaged over each edge's carriers at 300 K", "program": "The DFT code and BoltzTraP2 26.3.1"}, "notes": ["A carrier's mass is the harmonic mean over directions.", "The distance to the next band is the least at one k-point, among the states within 0.1 eV of the edge.", "A density-of-states mass is that of one band with both spins which would hold as many carriers.", "The moments are held in their order, which a real crystal may have lost at 300 K. Another order, even of nearly the same energy, can halve or double a heavy mass.", "Values are capped at 50 mₑ. A heavier mass is only rough, and the interpolation's noise can make it far too light.", "These masses can depend strongly on the U, and with the same U two codes differed by a quarter in one of our tests. Real carriers in such a crystal may hop as small polarons, which are left out.", "In reality an actinide's 5f bands are much changed by spin–orbit coupling and by correlation, which are left out, so the figures for any edge that is made of them are only a rough guide.", "Coordinates of k are in the reciprocal axes of the conventional cell.", "The remaining notes are on the crystal's structure and ground state.", "Few compounds of Pa have been made, so a missing competing phase is likelier than usual.", "In our tests on oxides of divalent Mn or Ni, the gap in r²SCAN with a U was mostly too narrow, by up to 1.8 eV.", "With spin–orbit coupling a gap in r²SCAN+U is usually too narrow, so it needn't be nearer the real one than the gap without.", "r²SCAN+U can choose the wrong magnetic order, or give one to a crystal that really has none."], "caution": "Some of these results are doubtful; see the notes after them.", "values": {"electron_mass_mₑ": 31, "electron_masses_by_direction_mₑ": {"along [101]": 16, "at 8° from [10−1]": 45, "along b": "over 50"}, "electron_density_of_states_mass_mₑ": 15, "effective_density_of_conduction_states_at_300_K_per_cm3": 1.5e+21, "conduction_bottom_at": "zone-boundary point k = (0, 0, 0.5)", "distance_to_the_next_conduction_band_of_its_spin_eV": 0.1, "distance_to_the_conduction_bottom_of_the_other_spin_eV": 0.01, "hole_mass_mₑ": 4.9, "hole_masses_by_direction_mₑ": {"at 4° from the normal to the bc plane": 3.7, "along b": 4.1, "at 4° from c": 11}, "hole_density_of_states_mass_mₑ": 3.7, "effective_density_of_valence_states_at_300_K_per_cm3": 1.8e+20, "valence_top_at": "zone-boundary point k = (0, 1, 0)", "distance_to_the_next_valence_band_of_its_spin_eV": 0.03, "distance_to_the_valence_top_of_the_other_spin_eV": 0.29}, "structure": {"cell": {"a": 5.573, "b": 9.68, "c": 6.408, "beta": 106.49}, "sites": [["K", "2a", 0, 0, 0], ["K", "4g", 0, 0.3237, 0], ["Ni", "4h", 0, 0.1666, 0.5], ["Pa", "2d", 0, 0.5, 0.5], ["O", "4i", 0.2257, 0, 0.6867], ["O", "8j", 0.2297, 0.3318, 0.6832]], "relaxed_in": "r²SCAN+U (U = 2.4 eV on Ni)", "starting_structure": "a calculated one from the Alexandria database"}, "ground_state": {"method": "r²SCAN+U", "program": "dft", "energy_above_hull_meV_per_atom": 82, "magnetic_order": "ferromagnetic", "kind_of_order_is_decided_in_this_method": false}, "notes_on_the_results": {"notes": ["Electrons, whose edge lies at the zone-boundary point k = (0, 0, 0.5): 16.1 mₑ along [101], 45.4 at 8° from [10−1] and 74 along b, with a harmonic mean of 30.7. Their density-of-states mass, that of one band with both spins which would hold as many carriers as all their valleys do, is 15.2 mₑ. At the edge's own wavevector, the next band of its spin lies 0.17 eV higher. Among the states within 0.1 eV of the edge, that vertical distance falls to about 0.10 eV. The other spin's edge lies about 0.01 eV higher.", "HSE06 puts the conduction bottom near k = (0.33, 1, 0), so the electrons' masses may differ from these.", "The remaining notes are on the crystal's structure and ground state.", "The magnetic order is undecided, since the lowest states are too close to rank with confidence."], "on_the_method": {"known_error": "We have no test on magnets or on bands as narrow as its electrons' and holes', whose masses depend strongly on the functional and the U, and whose real carriers often hop as small polarons."}}, "run_times": {"this_property": ["r²SCAN+U single point with band energies, 5 runs (12 atoms, 240 k-points, spin-polarised): from 28 s (bands at 34 k-points) to 1.8 min (bands at 320 k-points) on 16 vCPUs (Intel Xeon), summing to 5.2 min.", "BoltzTraP2, band interpolation and Boltzmann transport (12 atoms, 12 bands, 415 irreducible k-points): 14 s on 4 vCPUs (Intel Xeon).", "Together these used 84 vCPU-minutes."]}}